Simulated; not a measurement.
{"formula": "GaN", "space_group": "P4_2/mnm", "property": "electronic permittivity and Born charges", "method": {"name": "HSE06 perturbation theory, with the ions held, on the structure from r²SCAN", "program": "dft", "known_error": "In our tests of HSE06 on 19 crystals without moments, the electronic permittivity was typically 2% from the measured one, and at worst 35% too low."}, "notes": ["The indices and the reflectance, at normal incidence, hold well below the gap and above the vibrations, and the polarisability is by Clausius and Mossotti's relation. A single permittivity is a mean over directions, and the single index and the reflectance follow from the mean electronic permittivity. The principal indices are listed lowest first, and the birefringence is their spread.", "Tensors have x along a and y in the plane of a and b, and a Born tensor is that of the atom at its site's listed position, with a row for each direction of the field.", "The structure's stability wasn't tested in HSE06.", "The remaining notes are on the crystal's structure and ground state.", "The gap in r²SCAN is typically 20 to 30% too narrow, by our tests."], "structure": {"cell": {"a": 5.468, "c": 3.182}, "sites": [["Ga", "4f", 0.1792, 0.1792, 0], ["N", "4g", 0.1828, 0.8172, 0]], "relaxed_in": "r²SCAN", "starting_structure": "a calculated one from the Alexandria database"}, "values": {"electronic_permittivity": 4.96, "refractive_index": 2.23, "principal_refractive_indices": [2.226, 2.229, 2.229], "birefringence": 0.003, "reflectance_below_the_gap": 0.145, "electronic_polarisability_Å3_per_formula_unit": 3.23, "electronic_permittivity_tensor": [[4.97, 0, 0], [0, 4.97, 0], [0, 0, 4.96]], "born_charges_e": [{"site": "Ga", "mean": 2.67, "tensor": [[2.69, 0.28, 0], [0.28, 2.69, 0], [0, 0, 2.63]]}, {"site": "N", "mean": -2.67, "tensor": [[-2.69, 0.35, 0], [0.35, -2.69, 0], [0, 0, -2.63]]}]}, "measured": ["Measured on GaN (P63mc): electronic permittivity 5.35.", "Measured on GaN (wurtzite, P63mc): electronic permittivity 5.35 (high-frequency).", "Measured on GaN (wurtzite, P63mc): refractive index 2.29 (at 1240 nm).", "Measured on GaN (wurtzite, P63mc): refractive index 2.5 (298 K, near band gap energy).", "Measured on GaN (P63mc): refractive index 2.33."], "ground_state": {"method": "r²SCAN", "program": "dft", "energy_above_hull_meV_per_atom": 56, "magnetic_order": "none"}, "notes_on_the_results": {"notes": ["The remaining notes are on the crystal's structure and ground state.", "The crystal lies 56 meV per atom above another structure of this formula, one from the Materials Project in space group P6_3mc."]}, "run_times": {"this_property": ["HSE06 single point (8 atoms, 48 k-points): 6 s on 16 vCPUs (AMD EPYC).", "HSE06 DFPT permittivity and Born charges with their ground state (8 atoms, 48 k-points, 360-point k-mesh for the field's response in a reduced basis, 768-point k-mesh for the sum of the electric susceptibility, 36-point k-mesh for the exact exchange in that response): 5.3 min on 16 vCPUs (AMD EPYC).", "Together these used 87 vCPU-minutes."]}}